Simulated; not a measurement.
{"formula": "Ba4Mg3Zn2", "space_group": "C2/m", "property": "orbital make-up of the electronic states", "method": {"name": "r²SCAN, with Löwdin's projections of the states", "program": "our DFT code", "known_error": "In our tests on 61 crystals, our DFT code and VASP agreed within 0.05 eV on a centre and 1 point on a share nine times in ten, but another choice of orbitals often changes a share by 10 to 60% of itself, and typically moves a centre by 0.1 eV, or by 0.3 for an early metal's d and 0.7 for a metal's p."}, "notes": ["Our DFT code projects the states on free atoms' orbitals, made orthogonal by Löwdin's method, and our own script averages over energy, so counts and shares are approximate.", "A shell's centre is the mean energy of the middle 80% of its filled states, over all its element's atoms, and its marks are the means around their 10% and 90% points. Its count includes its share of the bonds, so a formally empty shell has one too.", "In our tests against measurement (in arXiv:1505.05245 and arXiv:2007.11150), r²SCAN put the d states of Zn and Cd 1.6 to 3.2 eV too high.", "Energies are from the Fermi level, and states are counted down to −17 eV. A shell may have gaps between its marks, so its centre is a mean and needn't be a level. Weight in a distant band can pull a mark far out, and the centre too.", "Densities of states are of both spins, and are converged to about 5%, except beside narrow peaks and in dips. Those at the Fermi level are averaged over about 0.1 eV, so beside a steep edge they take in its tail.", "The rest of the states lies in shells that aren't named, such as most elements' outer s, or in no orbital, as between the atoms. Most metals' empty p shells aren't projected on, so their neighbours' counts and shares take in part of that weight.", "The empty d shell of Ba is projected on for the shares, and not for the counts.", "The d shell of Ba is wide enough to take in part of the neighbours' states, so its weight at the Fermi level can be too high.", "These states are calculated without spin–orbit coupling, which would split Ba 5p.", "The remaining notes are on the crystal's structure and ground state.", "r²SCAN can give a metal moments that are too large, or that the real one lacks, and can choose the wrong order."], "caution": "The crystal's structure or ground state is in some doubt; see the notes after the results.", "values": {"filled_shells": {"Ba 5p": {"electrons_per_atom": 6.0, "centre_eV": -14.41, "lower_mark_eV": -14.6, "upper_mark_eV": -14.2}, "Zn 3d": {"electrons_per_atom": 10.0, "centre_eV": -7.24, "lower_mark_eV": -7.3, "upper_mark_eV": -7.2}}, "states_at_the_fermi_level_per_eV_per_atom": 0.65, "mean_states_per_eV_per_atom_in_ranges_from_the_fermi_level": {"−1.5 to 0 eV": 0.64, "−0.3 to 0 eV": 0.82, "0 to 0.3 eV": 0.77, "0 to 1.5 eV": 0.92}, "shares_at_the_fermi_level_percent": {"Ba 5d": 62, "the rest": 37}, "states_at_the_fermi_level_per_eV_per_atom_of_its_element": {"Ba 5d": 0.91, "Zn 3d": 0.004}}, "structure": {"cell": {"a": 18.971, "b": 4.468, "c": 8.464, "beta": 109.47}, "sites": [["Ba", "4i", 0.2339, 0, 0.2011], ["Ba", "4i", 0.4238, 0, 0.6263], ["Mg", "2a", 0, 0, 0], ["Mg", "4i", 0.0932, 0, 0.757], ["Zn", "4i", 0.4064, 0, 0.036]], "relaxed_in": "r²SCAN", "starting_structure": "a calculated one from the Alexandria database"}, "ground_state": {"method": "r²SCAN", "program": "our DFT code", "energy_above_hull_meV_per_atom": 46, "magnetic_order": "ferromagnetic"}, "notes_on_the_results": {"notes": ["Within 1.5 eV of the Fermi level the density of states, per eV and atom and averaged over about 0.1 eV, is highest (1.07) at +0.95 eV. Within 1.5 eV of the Fermi level it is lowest (0.35) at −1.40 eV.", "The remaining notes are on the crystal's structure and ground state.", "A distortion to a lower symmetry shifts atoms by up to 0.06 Å, which is averaged out in the structure that is given."]}, "run_times": {"this_property": ["Our DFT code, r²SCAN single point with density of states, 6 runs (9 atoms, 2,025-point k-mesh for the density of states, spin-polarised): from 12 min (320 k-points) to 29 min (1,008 k-points) on 16 vCPUs (AMD EPYC), summing to 1.8 h.", "Our DFT code, r²SCAN single point with density of states, 2 runs (9 atoms, 1,008 k-points, 2,025-point k-mesh for the density of states, spin-polarised): 14 min each on 32 vCPUs (AMD EPYC).", "Our DFT code, r²SCAN single point with density of states, with its SCF unconverged, 2 runs (9 atoms, 1,008 k-points, 2,025-point k-mesh for the density of states, spin-polarised): 15 to 16 min each on 16 vCPUs (AMD EPYC).", "Together these used 51 vCPU-hours.", "Of these, the runs added for the analysis of the shells (methods run: r²SCAN) used 25 vCPU-hours.", "Of these, the runs added for the analysis of the Fermi level (methods run: r²SCAN) used 26 vCPU-hours.", "A calculation may also rest on runs that weren't added for it."]}}